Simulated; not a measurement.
{"material": "amorphous SiO₂/largely crystalline HfO₂ with an oxide layer of 50% Be and 50% V, at 10.9×10¹⁴ cations/cm²", "family": "thinner and thicker dipole layers between amorphous silica and largely crystalline hafnia", "design": {"dopant": "V", "codopant": "Be", "share": 50, "cations": 12}, "added_cations_1e14_per_cm2": {"Be": 5.44, "V": 5.44}, "method": "Learned potentials made this structure. NEP89 quenched the two films, and PET-MAD relaxed them, and then, with every mass set to 25 u, melted the middle of the stack at 5000 K, held it at 3200 K for 4.5 ps, cooled it to 1400 K in 9 ps and then to 100 K, and relaxed it. r²SCAN at 500 eV (PAW, Γ point, dipole correction) then relaxed it for up to 12 steps, towards 0.12 eV/Å. Atoms tagged 0 stayed where the potentials put them, and those tagged 2 moved as one body. The undoped stacks' and crystalline oxides' values were calculated beforehand in the DFT code, with the same PAW files. A threshold shift is the vacuum step of a blank, which is the same stack with a layer of HfO₂, less this stack's. The blank's layer has as many cations as this one. What HSE06 adds to the blank is taken from a blank with eight. No cell was tested for whether bonds still join the silica to the hafnia.", "check_against_measurements": "At this dose the method failed its check. With La, Al and Y, mean shifts from the blank were 0.37 V off, where predicting no shift gives 0.29, though the three came out in the measured order. From the stack with no layer, which wasn't the check's zero, they were 0.20 V off. The measured values were interpolated or scaled from other doses, and the other elements and quantities are unchecked at this one. No measured shift was compared for Be. No measured shift was compared for V.", "limits": "There is no silicon channel, gate metal or fixed charge, and the layer was put at the interface by hand. The potentials have no explicit long-range electrostatics. PET-MAD's energies favour large dipoles more than r²SCAN's do, so it probably exaggerates differences between layers. The slab's free faces can set its gap. The melt's height is fixed by an assumed volume for each oxide, which the added thickness mostly repeats.", "note": "This is one small glass. Its step scatters from glass to glass by 0.6 to 1.2 V, depending on the layer, so only the mean of many is a prediction. A state's shares are as the DFT code divides it among the atoms, and another division would give other shares.", "zero_of_the_shifts": "The blank only adds HfO₂ to HfO₂, which should shift nothing, yet its vacuum step lies 0.41 ± 0.05 V from that of the stack with no layer, for an unknown cause. So the zero of these shifts is unsure by about that much, and those from the blank were mostly more negative than the measured ones. This layer's mean shift is negative from the blank and positive from the stack with no layer, so the calculation doesn't show which way it moves a threshold.", "threshold_shift_of_all_cells_V": {"mean": -0.042, "standard_error": 0.078, "cells": 124, "mean_from_the_stack_with_no_layer": 0.357}, "r2SCAN": {"vacuum_step_hafnia_less_silica_eV": -3.198, "slab_gap_eV": 1.357, "highest_filled_state_shares": {"Si": 0.04, "O": 0.95, "Hf": 0.0, "Be": 0.01, "V": 0.0}, "lowest_empty_state_shares": {"Si": 0.0, "O": 0.27, "Hf": 0.03, "Be": 0.01, "V": 0.69}, "threshold_shift_V": 1.745, "largest_force_left_eV_per_angstrom": 0.497, "dopants": {"Be": {"effective_coordination_number": 3.06, "oxygen_bond_angstrom": 1.587, "share_of_its_oxygens_on_Si": 0.22, "share_of_its_oxygens_on_Hf": 0.5}, "V": {"effective_coordination_number": 3.81, "oxygen_bond_angstrom": 1.718, "share_of_its_oxygens_on_Si": 0.21, "share_of_its_oxygens_on_Hf": 0.54}}, "Si_O_Si_bridges": 44, "oxygens_on_one_Si": 9, "O_O_bonds": 0}, "structure_from_the_learned_potentials": {"cell_angstrom": [10.5, 10.5, 30.0], "elements": "Si O O O O Si O Si O O O O O O O O Si O O O O Si Si O Si Si Si Si O O O O O O O O O Si O O O Si Si O O O Si O Si Si Si Si O O Si O O O O O O O Si Si O O Si Si O Si O O O O O O O Hf O O O O O O Hf Hf Hf Hf Hf Hf Hf O O Hf Hf Hf Hf Hf Hf Hf Hf Hf Hf O O O O O Hf O O O Hf O O Hf O O O O O O O O O O O O O Hf O O Hf O O O O O Hf O O O O O Be V O O Be O O O V V O V O O O O Be O O O Be O Be O O O Be O V O V O O", "tags": "000001100110010111111111100010001000000110111110011101001001010011111110221112121112121112222121111112212212211121221112221222122211222211122112111111111111111111111111111111111", "positions_angstrom": [[9.438, 1.567, 7.403], [3.667, 6.087, 7.562], [10.252, 8.343, 5.783], [7.912, 2.169, 7.556], [0.241, 3.894, 8.684], [3.74, 7.304, 12.39], [3.922, 1.493, 19.412], [0.986, 3.529, 7.311], [6.335, 0.138, 7.318], [10.443, 7.166, 12.771], [5.236, 0.802, 11.479], [3.45, 8.221, 9.086], [4.907, 9.695, 5.426], [1.675, 2.252, 10.632], [9.073, 8.654, 8.282], [5.351, 4.28, 13.868], [4.877, 4.62, 12.331], [7.784, 0.483, 10.95], [6.144, 5.444, 11.661], [5.395, 1.711, 13.988], [8.644, 2.126, 17.227], [6.167, 6.836, 10.803], [9.046, 0.613, 12.002], [2.298, 7.798, 11.777], [10.161, 4.953, 9.808], [6.342, 1.71, 7.673], [2.511, 9.424, 8.496], [1.383, 8.343, 5.986], [1.987, 8.776, 21.027], [2.467, 2.821, 7.433], [5.47, 8.047, 7.366], [5.261, 2.635, 6.857], [0.058, 2.55, 15.159], [9.355, 0.16, 6.622], [1.267, 4.969, 6.637], [10.402, 2.577, 6.547], [9.43, 6.233, 9.023], [3.481, 10.419, 5.838], [10.253, 1.352, 8.797], [1.844, 10.364, 9.583], [5.462, 6.445, 9.399], [2.72, 5.62, 6.316], [5.038, 3.021, 14.847], [9.23, 4.189, 10.825], [6.011, 1.765, 9.247], [5.09, 7.818, 11.589], [2.494, 2.683, 11.979], [7.583, 8.795, 6.037], [6.082, 9.27, 6.502], [6.513, 1.538, 10.78], [4.535, 0.856, 12.911], [9.047, 7.678, 9.58], [2.229, 6.995, 5.552], [10.44, 0.346, 11.216], [9.071, 9.065, 6.693], [2.196, 9.582, 5.267], [3.959, 3.403, 11.686], [1.453, 8.596, 7.592], [3.56, 4.339, 5.649], [7.622, 7.535, 10.456], [3.37, 10.364, 7.478], [10.336, 8.148, 10.477], [4.518, 7.212, 8.375], [3.714, 2.834, 6.336], [9.015, 9.801, 13.053], [0.886, 5.744, 10.643], [4.816, 8.787, 14.657], [0.82, 7.191, 11.377], [2.983, 1.342, 12.782], [0.781, 1.007, 10.029], [6.908, 2.927, 11.446], [3.457, 1.497, 5.406], [0.189, 9.86, 22.706], [3.694, 2.086, 22.914], [0.179, 3.602, 19.226], [3.511, 3.992, 18.968], [5.548, 0.646, 20.933], [7.192, 0.613, 24.295], [5.502, 3.404, 20.946], [7.188, 9.859, 22.708], [1.862, 0.824, 20.65], [5.584, 8.21, 18.101], [1.934, 6.074, 20.862], [5.44, 7.02, 24.726], [7.145, 4.961, 20.7], [3.692, 0.612, 24.294], [7.286, 10.189, 20.545], [9.011, 7.571, 19.405], [1.815, 7.507, 19.403], [1.94, 8.451, 23.191], [8.941, 3.204, 23.21], [8.939, 4.578, 24.68], [1.942, 1.763, 24.73], [9.016, 2.473, 19.317], [5.441, 8.45, 23.19], [0.17, 10.239, 20.544], [2.076, 2.442, 19.233], [7.747, 8.941, 16.572], [0.042, 1.187, 16.647], [3.658, 4.934, 20.697], [3.656, 10.311, 20.553], [7.19, 5.87, 24.305], [3.69, 5.87, 24.305], [7.748, 5.187, 15.98], [8.94, 7.019, 24.726], [5.439, 9.824, 24.658], [5.317, 8.666, 20.742], [1.938, 4.578, 24.679], [5.442, 3.202, 23.211], [1.734, 2.52, 17.254], [7.044, 6.69, 19.491], [8.888, 0.889, 20.663], [0.19, 5.869, 24.304], [1.568, 10.32, 16.666], [3.688, 4.61, 22.726], [0.191, 0.613, 24.294], [3.746, 6.55, 19.11], [5.37, 5.964, 20.975], [1.464, 3.572, 12.929], [0.189, 4.611, 22.724], [5.44, 4.578, 24.679], [7.191, 4.612, 22.724], [0.188, 8.84, 19.14], [0.191, 2.088, 22.915], [8.943, 9.823, 24.659], [1.939, 7.019, 24.724], [1.052, 5.164, 15.265], [3.691, 7.334, 22.909], [0.19, 7.333, 22.907], [8.941, 8.449, 23.191], [8.938, 6.071, 20.885], [8.811, 3.527, 21.063], [1.942, 3.202, 23.211], [8.942, 1.762, 24.732], [7.19, 7.333, 22.908], [7.192, 2.088, 22.916], [1.995, 3.523, 21.073], [7.852, 4.348, 18.724], [0.179, 4.972, 20.657], [5.443, 1.762, 24.733], [1.942, 9.825, 24.659], [6.613, 0.299, 16.751], [8.885, 8.809, 21.082], [3.686, 9.858, 22.706], [3.959, 5.176, 17.95], [2.599, 9.085, 17.024], [5.595, 5.453, 17.626], [3.943, 9.191, 16.019], [1.923, 5.984, 16.28], [3.567, 2.972, 15.4], [6.303, 8.581, 15.211], [2.948, 5.064, 16.83], [6.914, 1.823, 17.236], [5.371, 7.4, 19.477], [0.673, 8.954, 14.542], [0.334, 3.991, 14.245], [0.076, 1.121, 18.786], [9.256, 10.149, 16.265], [3.995, 7.552, 14.003], [3.668, 5.709, 12.33], [2.661, 3.53, 16.449], [7.828, 9.337, 18.792], [6.066, 2.924, 16.206], [8.815, 7.474, 14.961], [8.684, 5.892, 14.87], [1.896, 7.48, 17.06], [5.343, 2.015, 20.091], [4.565, 9.888, 13.544], [9.372, 4.809, 13.965], [8.268, 7.132, 17.478], [8.42, 3.211, 11.682], [6.775, 1.843, 19.023], [7.276, 5.552, 17.524], [3.057, 9.254, 18.728], [9.857, 8.437, 13.827], [9.085, 2.094, 12.598], [0.171, 6.356, 19.079]]}, "structure_after_r2SCAN": {"cell_angstrom": [10.5, 10.5, 30.0], "elements": "Si O O O O Si O Si O O O O O O O O Si O O O O Si Si O Si Si Si Si O O O O O O O O O Si O O O Si Si O O O Si O Si Si Si Si O O Si O O O O O O O Si Si O O Si Si O Si O O O O O O O Hf O O O O O O Hf Hf Hf Hf Hf Hf Hf O O Hf Hf Hf Hf Hf Hf Hf Hf Hf Hf O O O O O Hf O O O Hf O O Hf O O O O O O O O O O O O O Hf O O Hf O O O O O Hf O O O O O Be V O O Be O O O V V O V O O O O Be O O O Be O Be O O O Be O V O V O O", "tags": "000001100110010111111111100010001000000110111110011101001001010011111110221112121112121112222121111112212212211121221112221222122211222211122112111111111111111111111111111111111", "positions_angstrom": [[9.438, 1.567, 7.403], [3.667, 6.087, 7.562], [10.252, 8.343, 5.783], [7.912, 2.169, 7.556], [0.241, 3.894, 8.684], [3.873, 7.048, 12.257], [3.792, 1.545, 19.132], [0.986, 3.529, 7.311], [6.335, 0.138, 7.318], [10.41, 7.284, 12.669], [5.135, 0.716, 11.468], [3.45, 8.221, 9.086], [4.907, 9.695, 5.426], [1.706, 2.269, 10.515], [9.073, 8.654, 8.282], [5.509, 4.153, 13.708], [5.266, 4.33, 12.06], [7.689, 0.711, 10.943], [6.461, 5.45, 11.581], [5.216, 1.574, 13.967], [8.54, 2.187, 16.983], [6.299, 6.847, 10.767], [8.959, 0.793, 11.984], [2.385, 7.515, 11.727], [10.076, 4.91, 9.774], [6.342, 1.71, 7.673], [2.511, 9.424, 8.496], [1.383, 8.343, 5.986], [1.81, 8.86, 20.751], [2.467, 2.821, 7.433], [5.47, 8.047, 7.366], [5.261, 2.635, 6.857], [-0.05, 2.671, 14.928], [9.355, 0.16, 6.622], [1.267, 4.969, 6.637], [10.402, 2.577, 6.547], [9.43, 6.233, 9.023], [3.481, 10.419, 5.838], [10.253, 1.352, 8.797], [1.804, 10.32, 9.613], [5.513, 6.484, 9.394], [2.72, 5.62, 6.316], [4.959, 3.001, 14.674], [9.037, 4.138, 10.684], [5.918, 1.803, 9.232], [5.211, 7.774, 11.601], [2.509, 2.688, 11.862], [7.583, 8.795, 6.037], [6.082, 9.27, 6.502], [6.308, 1.577, 10.768], [4.344, 0.762, 12.862], [9.119, 7.696, 9.561], [2.229, 6.995, 5.552], [10.371, 0.532, 11.244], [9.071, 9.065, 6.693], [2.196, 9.582, 5.267], [4.03, 3.221, 11.592], [1.453, 8.596, 7.592], [3.56, 4.339, 5.649], [7.722, 7.624, 10.458], [3.37, 10.364, 7.478], [10.484, 8.139, 10.376], [4.518, 7.212, 8.375], [3.714, 2.834, 6.336], [8.962, 9.962, 13.012], [0.762, 5.626, 10.713], [4.709, 8.65, 14.464], [0.856, 7.121, 11.316], [2.825, 1.323, 12.729], [0.778, 1.018, 10.006], [6.524, 3.081, 11.442], [3.457, 1.497, 5.406], [0.012, 9.944, 22.424], [3.516, 2.17, 22.632], [0.032, 3.684, 18.948], [3.389, 4.068, 18.7], [5.38, 0.702, 20.704], [7.015, 0.698, 24.013], [5.345, 3.445, 20.676], [7.011, 9.944, 22.426], [1.725, 0.906, 20.395], [5.424, 8.336, 17.891], [1.756, 6.161, 20.587], [5.263, 7.105, 24.444], [6.973, 5.028, 20.417], [3.514, 0.696, 24.011], [7.153, 10.31, 20.235], [8.837, 7.646, 19.152], [1.636, 7.578, 19.117], [1.763, 8.535, 22.908], [8.764, 3.288, 22.928], [8.762, 4.662, 24.398], [1.765, 1.848, 24.448], [8.905, 2.536, 19.053], [5.264, 8.535, 22.908], [0.04, 10.314, 20.266], [1.957, 2.517, 18.967], [7.701, 8.991, 16.276], [-0.034, 1.281, 16.38], [3.481, 5.027, 20.419], [3.503, 10.369, 20.278], [7.013, 5.954, 24.023], [3.513, 5.955, 24.022], [7.646, 5.263, 15.697], [8.763, 7.104, 24.444], [5.262, 9.909, 24.375], [5.108, 8.72, 20.501], [1.761, 4.662, 24.397], [5.264, 3.287, 22.929], [1.62, 2.635, 17.001], [6.87, 6.77, 19.249], [8.779, 0.969, 20.411], [0.013, 5.954, 24.021], [1.553, 10.488, 16.362], [3.511, 4.695, 22.443], [0.014, 0.698, 24.012], [3.584, 6.63, 18.849], [5.199, 6.014, 20.726], [1.438, 3.627, 12.752], [0.012, 4.696, 22.442], [5.263, 4.663, 24.397], [7.014, 4.696, 22.442], [0.018, 8.908, 18.874], [0.014, 2.173, 22.633], [8.766, 9.907, 24.376], [1.762, 7.104, 24.442], [0.938, 5.249, 14.998], [3.514, 7.418, 22.627], [0.012, 7.418, 22.625], [8.764, 8.534, 22.909], [8.763, 6.146, 20.63], [8.652, 3.607, 20.784], [1.765, 3.287, 22.928], [8.764, 1.847, 24.45], [7.013, 7.418, 22.626], [7.015, 2.172, 22.634], [1.831, 3.608, 20.797], [7.656, 4.391, 18.447], [0.004, 5.053, 20.374], [5.266, 1.847, 24.451], [1.764, 9.909, 24.377], [6.569, 0.342, 16.433], [8.702, 8.899, 20.809], [3.509, 9.943, 22.424], [3.819, 5.278, 17.685], [2.434, 9.142, 16.746], [5.44, 5.58, 17.326], [3.83, 9.045, 15.837], [1.765, 6.095, 16.021], [3.478, 3.116, 15.179], [6.219, 8.582, 14.99], [2.774, 5.185, 16.608], [6.822, 1.832, 17.015], [5.208, 7.475, 19.224], [0.698, 9.026, 14.409], [0.239, 4.08, 13.975], [-0.024, 1.194, 18.521], [9.217, 10.21, 16.023], [4.004, 7.322, 13.888], [4.022, 5.488, 12.023], [2.535, 3.661, 16.196], [7.706, 9.418, 18.506], [5.924, 2.953, 16.088], [8.778, 7.577, 14.782], [8.599, 5.994, 14.596], [1.658, 7.566, 16.82], [5.184, 2.054, 19.852], [4.287, 9.765, 13.417], [9.277, 4.925, 13.674], [8.109, 7.174, 17.238], [8.191, 3.353, 11.643], [6.691, 1.777, 18.816], [7.125, 5.611, 17.228], [2.868, 9.325, 18.453], [9.853, 8.568, 13.694], [8.831, 2.271, 12.597], [-0.012, 6.426, 18.812]]}, "run_times": ["melt and quench of 2 cells with the learned potential PET-MAD, 64 runs (177 atoms): 2,160 to 5,797 s each on 4 vCPUs (AMD EPYC, Intel Xeon).", "r²SCAN relaxation, 128 runs (177 atoms): 133 to 955 s each on 16 vCPUs (AMD EPYC, Intel Xeon).", "HSE06 single point, 4 runs (177 atoms): 702 to 1,275 s each on 16 vCPUs (AMD EPYC, Intel Xeon)."]}